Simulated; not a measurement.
{"formula": "Sr2PtZn2", "space_group": "C2/m", "property": "electric field gradients and quadrupole couplings", "method": {"name": "r²SCAN", "program": "dft", "known_error": "These runs use's own PAW data, which differ from the ground state's."}, "notes": ["The gradients are for atoms at rest. Vzz is the tensor's principal value of largest size. A coupling is the size of eQVzz/h, for the isotope's tabulated quadrupole moment Q (Stone, IAEA, INDC(NDS)-0833, 2021). A site's number counts its element's sites in the structure's order.", "Spin–orbit coupling is left out, which can move the gradients at and beside Pt. In our tests it moved some heavy elements' by next to nothing, and Bi's in Bi₂Se₃ by over half.", "We haven't compared a gradient at Pt with measurement, so the known error doesn't cover it."], "caution": "Some of these results are doubtful; see the notes after them.", "values": {"sites": {"Sr1": {"Vzz_1e21_V_per_m2": 4.82, "asymmetry": 0.83, "isotope": "87Sr", "quadrupole_coupling_size_MHz": 35.6, "highest_NQR_line_MHz": 5.58}, "Sr2": {"Vzz_1e21_V_per_m2": 3.99, "asymmetry": 0.09, "isotope": "87Sr", "quadrupole_coupling_size_MHz": 29.4, "highest_NQR_line_MHz": 4.9}, "Pt": {"Vzz_1e21_V_per_m2": -11.6, "asymmetry": 0.58, "Vzz_axis": "towards a neighbouring Zn"}, "Zn1": {"Vzz_1e21_V_per_m2": 4.42, "asymmetry": 0.67, "isotope": "67Zn", "quadrupole_coupling_size_MHz": 13.0, "highest_NQR_line_MHz": 3.64}, "Zn2": {"Vzz_1e21_V_per_m2": -7.31, "asymmetry": 0.35, "isotope": "67Zn", "quadrupole_coupling_size_MHz": 21.6, "highest_NQR_line_MHz": 6.32}}}, "structure": {"cell": {"a": 11.396, "b": 4.412, "c": 11.361, "beta": 115.13}, "sites": [["Sr", "4i", -0.0002, 0, 0.1609], ["Sr", "4i", 0.1972, 0, 0.6228], ["Pt", "4i", 0.2939, 0, 0.1688], ["Zn", "4i", 0.3125, 0, 0.945], ["Zn", "4i", 0.4965, 0, 0.6152]], "relaxed_in": "r²SCAN", "starting_structure": "a calculated one from the Alexandria database"}, "ground_state": {"method": "r²SCAN", "program": "dft", "energy_above_hull_meV_per_atom": 11, "magnetic_order": "none"}, "notes_on_the_results": {"notes": ["By Löwdin's projections in the DFT code, Pt's d orbitals hold 9.29 electrons, and dxy + dx²−y² − (dxz + dyz)/2 − dz² is +0.01, with z along the axis of Vzz. These counts move charge from anions to cations, so they compare only between sites with like neighbours, and to about 0.03 electron. A positive imbalance makes Vzz more positive, but uneven p orbitals, which aren't counted, often outweigh it.", "The gradient at Pt is what is left of large parts that cancel.", "At Sr1, Sr2, Zn1 and Zn2, a coarser mesh of k-points may change the gradient by up to a quarter, or by 0.04 × 10²¹ V/m² where it is small.", "Where the asymmetry is near 1, Vzz's sign and axis say little."]}, "run_times": {"this_property": ["r²SCAN single point with electric field gradients (10 atoms, 1,680 k-points): 60 s on 16 vCPUs (Intel Xeon).", "r²SCAN single point with electric field gradients on a coarser k-mesh as a check (10 atoms, 864 k-points): 1.9 min on 4 vCPUs (Intel Xeon).", "r²SCAN single point (10 atoms, 400 k-points): 22 s on 16 vCPUs (AMD EPYC).", "Together these used 30 vCPU-minutes."]}}